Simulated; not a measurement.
{"formula": "ZnFeSnO4", "space_group": "Imma", "property": "quasiparticle band gap", "method": {"name": "G₀W₀ from HSE06, without phonons or spin–orbit coupling, but for the values that name the coupling", "program": "VASP 6.6.1", "known_error": "In our tests on 15 magnetic insulators of 3d metals, G₀W₀ from HSE06 was within 0.45 eV of the measured gap, mostly an optical one, in five of divalent manganese, and 0.8 to 1.8 eV too wide in the others, but in one more, which r²SCAN leaves nearly without a gap, it was 1.1 eV too narrow."}, "notes": ["The d orbitals of Fe are filled as in the ground state, but neither HSE06 nor G₀W₀ has a U.", "Whether the gap is direct is judged in the zone of the magnetic cell, which is twice as large as the crystal's primitive cell and folds its bands.", "HSE06 can hold up moments and open a false gap in a compound that is really a metal, as many with one d electron or a mixed valence are.", "VASP gives the quasiparticle levels, in the ground state's magnetic order, and our own scripts extrapolate them in k-points and basis and interpolate them between k-points.", "The remaining notes are on the crystal's structure and ground state.", "r²SCAN+U can choose the wrong magnetic order, or give one to a crystal that really has none."], "caution": "Some of these results are doubtful; see the notes after them.", "structure": {"cell": {"a": 5.964, "b": 6.271, "c": 8.805}, "sites": [["Zn", "4e", 0, 0.25, 0.6419], ["Fe", "4c", 0.25, 0.25, 0.25], ["Sn", "4a", 0, 0, 0], ["O", "8h", 0, 0.0118, 0.232], ["O", "8i", 0.2343, 0.25, 0.0005]], "relaxed_in": "r²SCAN+U (U = 2.5 eV on Fe)", "starting_structure": "a calculated one from the Alexandria database"}, "values": {"band_gap_eV": 1.38, "gap_type": "direct, or nearly so", "least_direct_gap_eV": 1.38, "numerical_error_eV": 0.17, "band_gap_with_spin_orbit_eV": 1.38, "band_gap_in_HSE06_eV": 0.95, "quasiparticle_weight_at_valence_top": 0.75, "quasiparticle_weight_at_conduction_bottom": 0.84}, "ground_state": {"method": "r²SCAN+U", "program": "our DFT code", "energy_above_hull_meV_per_atom": 1, "band_gap_eV": 0.46, "band_gap_with_spin_orbit_eV": 0.46, "magnetic_order": "antiferromagnetic"}, "notes_on_the_results": {"notes": ["Other k-points, in another valley or along a flat band, lie so near an edge in energy that whether the gap is direct is too close to tell.", "By their charge within the atoms' spheres, the states at the top are 82% Fe d, and those at the bottom 21% O s and 13% Sn s. At the k-points that were calculated, the lowest empty level with 35% or more of its charge in d orbitals lies 3.28 eV above the bottom. It has 36% in them, with most on Fe. In HSE06 that margin is 2.85 eV. The bands are mixed, so counting d levels from another share moves G₀W₀'s margin, to 3.79 eV from 50%. In these runs HSE06's own gap is 0.95 eV. The electrons' permittivity ε∞, in the RPA on HSE06's orbitals, is 3.6 on the finest mesh, and 3.8 on the one before. The quasiparticles' weights Z are 0.75 at the top and 0.84 at the bottom.", "Convergence: meshes of 2 and 8 k-points, with the screening and the empty bands cut off at 100 eV, put the two edge states 1.09 eV apart. Extrapolating the mesh changes that by +0.01 eV, and extrapolating the basis by +0.28 eV. These steps are numerical, and only their sum is G₀W₀'s gap. The basis's effect was found by G₀W₀ from r²SCAN+U on a coarse mesh, in the chemical cell with parallel spins, with cutoffs of up to 350 eV, and carried to these states by a fit on their orbitals. The gap's numerical error is about ±0.17 eV, mostly from the basis.", "With spin–orbit coupling and the spins along c, the gap is 1.38 eV and the lowest empty d level lies 3.27 eV above the bottom. The shifts are those of like states in self-consistent r²SCAN+U, at the edges' k-points and others near them in energy. That run has a U of 4 eV, starts from the collinear filling of the d orbitals, and tries no other.", "The remaining notes are on the crystal's structure and ground state.", "The lowest calculated mixture of competing phases rests on the fitted energy of Fe, with which that metal's compounds are usually off by 0.1 eV for each of its atoms, and seldom by over 0.3. Alloys and other metal-rich compounds of Fe are left out in r²SCAN+U, and one of them might lower the mixture."]}, "run_times": {"this_property": ["VASP, G₀W₀@HSE06 quasiparticle energies with ground states in r²SCAN+U and HSE06 (28 atoms, 2 k-points, 912 bands, 100 eV screening cutoff, spin-polarised): 52 min on 16 vCPUs (AMD EPYC).", "VASP, G₀W₀@HSE06 quasiparticle energies with ground states in r²SCAN+U and HSE06 (28 atoms, 2×2×2 k-mesh, 896 bands, 100 eV screening cutoff, spin-polarised): 4.5 h on 32 vCPUs (Intel Xeon).", "VASP, G₀W₀@r²SCAN+U quasiparticle energies with their ground state (14 atoms, 3 k-points, 448 bands, 100 eV screening cutoff, spin-polarised): 4.1 min on 16 vCPUs (Intel Xeon).", "VASP, G₀W₀@r²SCAN+U quasiparticle energies with their ground state, 2 runs (14 atoms, 3 k-points, spin-polarised): 25 min (1,664 bands, 260 eV screening cutoff) and 81 min (2,528 bands, 350 eV screening cutoff) on 32 vCPUs.", "VASP, r²SCAN+U band energies with and without spin–orbit coupling, including their ground state (28 atoms, 2 k-points, spin-polarised): 59 min on 16 vCPUs (AMD EPYC).", "Together these used 231 vCPU-hours."]}}